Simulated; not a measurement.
{"formula": "Mn2Pd3Al", "space_group": "P2/m", "property": "electric field gradients and quadrupole couplings", "method": {"name": "r²SCAN", "program": "our DFT code", "known_error": "In our tests on 74 crystals, none a known magnet or with a U, 83 quadrupole couplings lay typically 10% from the measured ones, but small ones can be far off, and in four salts with nearly degenerate d orbitals Fe's Mössbauer splittings were mostly 1.6 to 3 times too large."}, "notes": ["The gradients are for atoms at rest. Vzz is the tensor's principal value of largest size. A coupling is the size of eQVzz/h, for the isotope's tabulated quadrupole moment Q (Stone, IAEA, INDC(NDS)-0833, 2021). A site's number counts its element's sites in the structure's order.", "The gradients are those of the magnetic state, whose order, uneven filling of the orbitals or slight distortion can give a site a gradient or an asymmetry that the structure's symmetry forbids. Where it makes a site's atoms differ, the largest is given. An NQR line leaves out the hyperfine field of that order, which would split it.", "The remaining notes are on the crystal's structure and ground state.", "r²SCAN can give a metal moments that are too large, or that the real one lacks, and can choose the wrong order.", "r²SCAN's large moments on Mn made several metals' volumes over 5% too large in our tests."], "caution": "Some of these results are doubtful; see the notes after them.", "values": {"sites": {"Mn": {"Vzz_1e21_V_per_m2": -1.61, "asymmetry": 0.78, "isotope": "55Mn", "quadrupole_coupling_size_MHz": 12.8, "highest_NQR_line_MHz": 3.52}, "Pd1": {"Vzz_1e21_V_per_m2": 2.47, "asymmetry": 0.3, "isotope": "105Pd", "quadrupole_coupling_size_MHz": 39.3, "highest_NQR_line_MHz": 11.6}, "Pd2": {"Vzz_1e21_V_per_m2": 4.33, "asymmetry": 0.35, "isotope": "105Pd", "quadrupole_coupling_size_MHz": 69.2, "highest_NQR_line_MHz": 20.3}, "Al": {"Vzz_1e21_V_per_m2": -0.95, "asymmetry": 0.11, "Vzz_axis": "at 35° to its shortest bond (to Pd)", "isotope": "27Al", "quadrupole_coupling_size_MHz": 3.37, "highest_NQR_line_MHz": 1.01}}}, "structure": {"cell": {"a": 4.537, "b": 2.869, "c": 6.788, "beta": 98.52}, "sites": [["Mn", "2m", 0.1551, 0, 0.3424], ["Pd", "1b", 0, 0.5, 0], ["Pd", "2n", 0.3559, 0.5, 0.6802], ["Al", "1d", 0.5, 0, 0]], "relaxed_in": "r²SCAN", "starting_structure": "a calculated one from the Alexandria database"}, "ground_state": {"method": "r²SCAN", "program": "our DFT code", "energy_above_hull_meV_per_atom": 16, "magnetic_order": "antiferromagnetic"}, "notes_on_the_results": {"notes": ["By Löwdin's projections, Al's p orbital along the axis of Vzz holds 0.92 electrons, and the two across it 0.81 each on average. These counts move charge from anions to cations, so they compare only between sites with like neighbours, and to about 0.03 electron. In our tests an imbalance of under 0.2 electron followed the gradient poorly.", "The gradient at Pd1 and Pd2 is what is left of large parts that cancel. In our repeats of gradients over 0.3 × 10²¹ V/m² that passed our other checks, our DFT code's and VASP's sizes differed by over a quarter at 3 of 36 sites of Pd and 12 of 55 of Pt.", "At Mn, Pd1 and Pd2, a coarser mesh of k-points may change the gradient by up to a quarter, or by 0.04 × 10²¹ V/m² where it is small.", "The remaining notes are on the crystal's structure and ground state.", "The crystal's relaxation began in space group Cmmm with 6 atoms in the primitive cell, and didn't keep that symmetry."]}, "run_times": {"this_property": ["Our DFT code, r²SCAN single point with electric field gradients, 2 runs (12 atoms, spin-polarised): 23 s (486 k-points) and 44 s (1,152 k-points) on 16 vCPUs (AMD EPYC).", "Our DFT code, r²SCAN single point (12 atoms, 486 k-points, spin-polarised): 30 s on 16 vCPUs (AMD EPYC).", "Together these used 26 vCPU-minutes."]}}